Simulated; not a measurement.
{"series": "Rh(cyclo[CCHCHCHCH])(cod)* (cod is 1,5-cyclooctadiene, C8H12), on the clean faces of conductors", "what_changes": "the face", "about": "These values are gathered from the members' own records, and the series may have further members that aren't given here. A pair of members is compared in the methods that have both. The methods disagree on it if two put it in opposite orders, each by more than any stated margin, and it's otherwise too close to tell if one is within that margin. Signs are counted likewise. A percentage is null where the mean size is within the margin. Agreement between methods doesn't show that they're right.", "quantities": [{"quantity": "the energy of Rh(solid) + 13 CH4(g) → Rh(cyclo[CCHCHCHCH])(cod)* + 18 H2(g), in eV", "methods_and_checks": ["Plane-wave PAW DFT. rev-vdW-DF2 made the structures and vibrations, from starts that learned potentials proposed, and r²SCAN+rVV10, optB88-vdW and RPBE are single points on those structures. optB88-vdW is close kin to rev-vdW-DF2, so their agreement shows little, and RPBE has no dispersion, so it binds large fragments too weakly. A star marks what is adsorbed. Each fragment is alone in its cell on a clean face, where a film that grows is crowded and rough. Energies are electronic, with no zero-point energy unless they say so. Against 9 binding energies of H, O and small molecules on Ru, Rh and Ir, derived from measurements, the mean absolute error was 0.33 eV (29% of the mean size) in rev-vdW-DF2, 0.49 (43%) in r²SCAN+rVV10, 0.33 (29%) in optB88-vdW and 0.29 (25%) in RPBE. In rev-vdW-DF2, all of them were too strong. RPBE's error is mostly that of NH₃ and two alkanes, which it binds too weakly or not at all. In rev-vdW-DF2, 7 differences between them of over 0.2 eV (0.61 on average) were 25% off, and 100% had the right sign. So rev-vdW-DF2 missed our pass mark (0.2 eV and 25%, with differences under 50% off and 85% right in sign). Trends between faces are barely tested. No measured case had a halogen, a precursor or a large ligand, or was on Mo or a compound. In all 26 whole reactions that were checked against tabulated enthalpies (of metal halides, carbonyls and RuO₄), all four methods put the way from the gaseous precursor to the film too far uphill, by a mean 1.6 to 1.9 eV a molecule (47% to 57% of the mean size). Their spread doesn't show this error, and how it's shared among the steps is unknown."], "members": [{"member": "Rh(100)", "note": "It has a ring that lies on the slab, and holds its Rh by only one carbon, so it's well on the way to splitting.", "rev-vdW-DF2": 10.21, "r²SCAN+rVV10": 11.33, "optB88-vdW": 10.29, "RPBE": 14.87}, {"member": "Rh(111)", "note": "It has a ring that lies on the slab, and holds its Rh by only one carbon, so it's well on the way to splitting.", "rev-vdW-DF2": 10.97, "r²SCAN+rVV10": 12.23, "optB88-vdW": 10.97, "RPBE": 15.34}, {"member": "Rh(211)", "note": "It has a ring that lies on the slab, and holds its Rh by only one carbon, so it's well on the way to splitting.", "rev-vdW-DF2": 10.19, "r²SCAN+rVV10": 11.31, "optB88-vdW": 10.32, "RPBE": 14.98}], "agreement": {"margin": 0.05, "all methods but RPBE": {"on_each_member's_sign": {"agree": 3, "disagree": 0}, "on_each_pair's_order": {"agree": 2, "disagree": 0, "too_close_to_tell": 1}}, "all methods": {"on_each_member's_sign": {"agree": 3, "disagree": 0}, "on_each_pair's_order": {"agree": 2, "disagree": 0, "too_close_to_tell": 1}}, "r²SCAN+rVV10 against rev-vdW-DF2": {"on_each_member's_sign": {"agree": 3, "disagree": 0}, "on_each_pair's_order": {"agree": 2, "disagree": 0, "too_close_to_tell": 1}, "mean_difference": 1.17, "mean_absolute_difference_as_percent_of_the_mean_size": 11.2, "mean_absolute_difference_in_changes_between_members_as_percent_of_their_mean_size": 17.9}, "optB88-vdW against rev-vdW-DF2": {"on_each_member's_sign": {"agree": 3, "disagree": 0}, "on_each_pair's_order": {"agree": 2, "disagree": 0, "too_close_to_tell": 1}, "mean_difference": 0.07, "mean_absolute_difference_as_percent_of_the_mean_size": 0.7, "mean_absolute_difference_in_changes_between_members_as_percent_of_their_mean_size": 16.7}, "RPBE against rev-vdW-DF2": {"on_each_member's_sign": {"agree": 3, "disagree": 0}, "on_each_pair's_order": {"agree": 2, "disagree": 0, "too_close_to_tell": 1}, "mean_difference": 4.61, "mean_absolute_difference_as_percent_of_the_mean_size": 44.1, "mean_absolute_difference_in_changes_between_members_as_percent_of_their_mean_size": 53.8}}}]}